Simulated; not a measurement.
{"material": "amorphous Fe₆₃Ni₂₃Nb₁₄", "nominal_atomic_percent": {"Fe": 63.0, "Nb": 14.0, "Ni": 23.0}, "how_its_cells_were_made": "The learned potential PET-OMat-S 1.0 cooled 4 melts of about 100 atoms (starting temperature 1600 to 1900 K) at 13 to 15 K/ps, with its pressure corrected to DFT's, to 45% of their starting temperature, and then to 300 K in a few ps. VASP, in r²SCAN at one k-point, with collinear spin from a ferromagnetic start, then relaxed each glass's atoms and volume at 0 K. So fast a quench leaves more disorder than a real glass has, and the composition may really crystallise or unmix.", "cell": "Number 1 of 4. One cell's values scatter about the glass's.", "atoms_in_the_cell": {"Fe": 63, "Nb": 14, "Ni": 23}, "structure": {"method": "A learned potential's quench, relaxed in r²SCAN by VASP.", "cubic_cell_side_angstrom": 10.793, "positions_angstrom": {"Fe": [[8.05, 7.04, 1.1], [4.4, 1.9, 5.68], [5.99, 1.66, 1.57], [8.2, 0.12, 3.1], [5.94, 6.63, 5.39], [10.46, 4.46, 3.91], [4.6, 5.72, 7.16], [0.28, 2.02, 5.45], [8.12, 7.18, 5.73], [1.15, 9.29, 1.46], [4.97, 10.15, 0.35], [4.0, 5.75, 0.59], [4.48, 10.39, 4.78], [7.94, 2.33, 7.95], [3.35, 8.2, 0.38], [10.13, 9.56, 7.9], [10.29, 10.57, 10.16], [10.39, 1.51, 7.93], [5.42, 3.17, 7.84], [2.47, 10.46, 10.68], [5.43, 5.38, 9.32], [3.48, 6.1, 4.86], [9.14, 7.02, 7.95], [0.78, 10.52, 6.18], [0.67, 6.22, 8.44], [8.39, 8.57, 9.65], [1.29, 2.64, 3.26], [10.63, 3.36, 1.57], [10.16, 5.48, 6.21], [2.33, 3.61, 0.79], [7.79, 9.11, 7.1], [2.17, 4.97, 2.7], [4.78, 8.14, 3.92], [9.44, 4.4, 8.59], [7.14, 3.66, 9.7], [8.28, 0.11, 8.73], [5.44, 4.32, 5.23], [9.19, 2.11, 10.1], [6.41, 7.37, 7.98], [1.54, 4.14, 5.24], [9.99, 6.66, 10.23], [2.08, 1.93, 7.06], [7.63, 8.54, 2.98], [7.03, 2.7, 5.76], [2.37, 0.88, 4.62], [2.67, 7.39, 2.58], [6.95, 6.29, 3.31], [6.31, 1.18, 4.16], [1.09, 6.41, 4.34], [9.01, 4.6, 0.23], [4.69, 5.61, 2.98], [6.14, 9.69, 9.06], [3.41, 6.96, 8.96], [0.45, 4.38, 10.16], [5.43, 7.79, 1.76], [3.72, 9.34, 8.93], [5.75, 7.62, 10.29], [4.73, 3.29, 10.35], [10.06, 0.93, 1.42], [2.13, 6.21, 6.7], [3.35, 9.85, 2.46], [6.41, 1.39, 9.82], [1.8, 6.24, 0.09]], "Nb": [[6.05, 0.47, 7.05], [0.97, 8.44, 9.77], [4.42, 8.35, 6.56], [1.23, 1.96, 10.03], [6.39, 4.91, 1.05], [2.86, 4.41, 8.96], [3.92, 1.15, 8.79], [7.68, 10.4, 0.62], [10.76, 6.25, 1.77], [8.76, 0.54, 5.94], [7.3, 4.98, 7.23], [10.77, 7.95, 6.0], [0.07, 10.78, 3.63], [8.97, 2.44, 3.66]], "Ni": [[3.78, 1.48, 0.62], [9.35, 3.27, 6.28], [8.6, 4.75, 2.47], [5.79, 10.14, 2.68], [0.22, 8.33, 3.35], [8.06, 2.56, 1.29], [9.69, 8.81, 1.14], [7.7, 6.08, 9.66], [6.52, 3.54, 3.26], [1.71, 0.98, 1.73], [3.17, 10.55, 6.73], [1.93, 8.53, 7.42], [1.47, 10.71, 8.48], [2.39, 8.75, 4.82], [8.05, 4.81, 4.85], [4.37, 3.48, 1.91], [9.11, 9.2, 4.69], [6.69, 9.53, 5.0], [4.07, 1.34, 3.04], [0.74, 3.83, 7.54], [3.39, 3.9, 6.51], [9.33, 6.7, 3.82], [3.54, 3.48, 4.07]]}}, "density": {"method": "The volume that VASP's r²SCAN gave after the learned potential's quench.", "known_error": "Against 31 measured amorphous metals it was 3% high on average, and its root-mean-square error in a change was 9%.", "g_per_cm3": 8.15}}